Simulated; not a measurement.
{"formula": "LaFeIn5", "space_group": "P4/mmm", "property": "electric field gradients and quadrupole couplings", "method": {"name": "r²SCAN", "program": "dft", "known_error": "In our tests on 74 crystals, none a known magnet or with a U, 83 quadrupole couplings lay typically 10% from the measured ones, but small ones can be far off, and in four salts with nearly degenerate d orbitals Fe's Mössbauer splittings were mostly 1.6 to 3 times too large."}, "notes": ["The gradients are for atoms at rest. Vzz is the tensor's principal value of largest size. A coupling is the size of eQVzz/h, for the isotope's tabulated quadrupole moment Q (Stone, IAEA, INDC(NDS)-0833, 2021). A site's number counts its element's sites in the structure's order.", "Spin–orbit coupling is left out, which can move the gradients at and beside In. In our tests it moved some heavy elements' by next to nothing, and Bi's in Bi₂Se₃ by over half.", "The gradients are those of the magnetic state, whose order, uneven filling of the orbitals or slight distortion can give a site a gradient or an asymmetry that the structure's symmetry forbids. Where it makes a site's atoms differ, the largest is given. An NQR line leaves out the hyperfine field of that order, which would split it.", "The remaining notes are on the crystal's structure and ground state.", "r²SCAN puts the magnetic metals Cr, Fe and Co too low in energy beside many of their compounds, so one that has been made can seem unstable, most of all where that element is among its competing phases.", "r²SCAN can give a metal moments that are too large, or that the real one lacks, and can choose the wrong order."], "caution": "Some of these results are doubtful; see the notes after them.", "values": {"sites": {"La": {"Vzz_1e21_V_per_m2": 0.44, "asymmetry": 0.0, "isotope": "139La", "quadrupole_coupling_size_MHz": 2.19, "highest_NQR_line_MHz": 0.469}, "Fe": {"Vzz_1e21_V_per_m2": null}, "In1": {"Vzz_1e21_V_per_m2": 10.9, "asymmetry": 0.0, "Vzz_axis": "along c", "isotope": "115In", "quadrupole_coupling_size_MHz": 203, "highest_NQR_line_MHz": 33.8}, "In2": {"Vzz_1e21_V_per_m2": 18.2, "asymmetry": 0.3, "Vzz_axis": "at right angles to c", "isotope": "115In", "quadrupole_coupling_size_MHz": 340, "highest_NQR_line_MHz": 56.3}}}, "structure": {"cell": {"a": 4.702, "c": 7.73}, "sites": [["La", "1a", 0, 0, 0], ["Fe", "1b", 0, 0, 0.5], ["In", "1c", 0.5, 0.5, 0], ["In", "4i", 0, 0.5, 0.3094]], "relaxed_in": "r²SCAN", "starting_structure": "a calculated one from the Alexandria database"}, "ground_state": {"method": "r²SCAN", "program": "dft", "energy_above_hull_meV_per_atom": 39, "magnetic_order": "antiferromagnetic"}, "notes_on_the_results": {"notes": ["In 10²¹ V/m², Vzz comes out as −0.18 (asymmetry 0.00) at Fe. That isn't given as a value, since it changes much with the k-points.", "By Löwdin's projections, In1's p orbital along the axis of Vzz holds 0.56 electrons, and the two across it 0.68 each on average; In2's p orbital along the axis of Vzz holds 0.53 electrons, and the two across it 0.76 each on average. These counts move charge from anions to cations, so they compare only between sites with like neighbours, and to about 0.03 electron. In our tests such counts followed large changes of a gradient, but not always those of about 10%.", "At La, a coarser mesh of k-points may change the gradient by up to a quarter, or by 0.04 × 10²¹ V/m² where it is small."]}, "run_times": {"this_property": ["r²SCAN single point with electric field gradients, 2 runs (14 atoms, spin-polarised): 22 s (256 k-points) and 31 s (600 k-points) on 16 vCPUs (AMD EPYC).", "r²SCAN single point (14 atoms, 256 k-points, spin-polarised): 27 s on 16 vCPUs (AMD EPYC).", "Together these used 21 vCPU-minutes."]}}